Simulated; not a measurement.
{"film": "amorphous In–Ga oxide (In:Ga = 1:5)", "defect": "two H in an oxygen vacancy", "method": "Plane-wave PAW DFT in VASP 6.6.1, with the potentials In_d, Ga_d_GW, Zn, O and H, at 450 eV, in a periodic amorphous cell of about 72 metal atoms, made self-consistent at the one k-point (¼, ¼, ¼). Each run begins with a rough one in PBEsol, which in a charged cell gives a BRMIX warning, as it starts from neutral atoms. Every run is a single point at a structure that r²SCAN relaxed in our DFT code, in a cell that a learned potential had quenched. A defect's structure is a minimum from a search about one site. It needn't be the lowest there, nor its charge the stable one. The cell has one defect for about 100 O, and a uniform background cancels any charge. Its O are matched to the perfect film's by the least movement, which also names any vacant site, and a distance from the defect is from the nearest of that site and its H. r²SCAN and LAK are meta-GGAs, and HSE06 is a screened hybrid. A quadrupole coupling, as NMR sees it, is C_Q = eQV_zz/h, where V_zz is the largest principal value in size of the electric field gradient at the nucleus, with the atoms at rest and no spin. η is that tensor's asymmetry, from 0 to 1, and near 1 the sign of C_Q means little. Q is 2.85783 for ²H, −25.58 for ¹⁷O, 772 for ¹¹⁵In, 107 for ⁷¹Ga and 122 for ⁶⁷Zn, in mb (Pyykkö, Mol. Phys. 116, 1328, 2018), the last good to 8%. The cores are frozen, so their polarisation is left out. The atoms described are any H, any hydroxyl's O, the nearest metal to any H on metal and, where electrons are trapped, the nearby metal or pair of metals whose spheres gain most s electrons in r²SCAN. Beside an H, those must also match the metals that hold the electrons in our DFT code. If that leaves no O or no metal, the most changed one is added, which is that within 4 Å whose 1s level the defect moves most, up or down. In, Ga and Zn count as bonded to O within 2.65, 2.35 and 2.5 Å, and to H within 2.45, 2.2 and 2.25, and H to O within 1.3.", "film's_making": "The film is modelled by 8 cubic, periodic and stoichiometric cells of 180 atoms, with no surface and no hydrogen of their own. A learned potential cooled each from a melt, at 10 K/ps from 1,900 to 700 K, at no pressure. r²SCAN relaxed the cells to zero pressure, though a cube keeps a shear stress of about 1 GPa, and aged them: it put a vacancy (neutral, and +2) or a proton at each O, or a hydride beside each metal atom, relaxed, undid that and relaxed again, and kept any form that was over 0.04 eV lower with no O–O or metal–metal bond. A wider search can still find lower ones. A sputtered or ALD film isn't made so, and its structure may differ.", "known_errors": "Against PySCF's r²SCAN with all electrons in 11 small molecules, the gradients at In, Ga and Zn were on average 10 to 12% too small with the usual potentials, and 2 to 4% with semicore ones, which free the next s and p shells. With either they were about 4% too small at O, and 3% too large at H. In four cells of amorphous InGaZnO₄, semicore potentials raised In's by 10%, Ga's by 9% and Zn's by 4%. No value here is corrected for that. In five defects' cells with the usual potentials, a cutoff of 600 eV or four k-points moved an element's in r²SCAN by under 1% on average. No larger cell was tried, and no second code has repeated a film.", "lab_check": "Against seven measured couplings of Zn, Ga and O in crystalline oxides and hydroxides, r²SCAN's median miss was 20%, which misses our bar of 15%, LAK's 20% and HSE06's 18%. r²SCAN's were 20 to 26% too small at three Ga, 43% at the one Zn, and up to 17% too large at three O. With semicore potentials, which we tried afterwards, its median miss was 18%. We found none at In or H, or in a film.", "series": "Quadrupole couplings: pairs of H in oxygen vacancies in amorphous In–Ga oxide (In:Ga = 1:5)", "cell": {"name": "cell 1, site 81", "atoms_with_no_defect": "In12 Ga60 O108", "side_Å": 12.97, "film's_density_g/cm³": 5.5}, "charge": "+2", "hydrogen_is": "one H on metal and a hydroxyl", "metals_about_the_vacant_site_in_the_perfect_film": "InGa3", "atoms_within_4_Å_of_the_defect_or_described_below,_by_their_numbers_in_this_cell,_xyz_in_Å": "the vacant site: 0.68 -0.29 0.22; H 179: 0.00 0.00 0.00; H 180: 1.81 -1.23 1.91; O 104: 1.32 -0.51 2.41; Ga 45: -0.95 -1.32 0.24; O 166: 2.54 -2.65 1.45; Ga 60: 0.96 1.06 -1.44; Ga 23: 1.18 1.30 1.86; Ga 54: 0.13 -1.45 3.61; O 161: 0.33 -2.64 -0.13; Ga 18: 3.76 -2.36 2.81; O 177: 1.48 2.02 0.17; O 78: 2.45 -0.09 -1.48; In 6: 2.40 -2.00 -0.55; O 90: 4.30 -0.78 2.17; O 133: -0.58 1.68 1.92; O 118: -2.05 -1.08 -1.24; O 175: -0.18 0.13 -2.64; O 149: 0.34 -3.20 3.18; O 101: -1.52 -1.28 2.04; O 171: -1.13 2.26 -1.53; Ga 63: -2.04 0.63 -2.17; In 5: 1.34 -4.35 1.67; In 7: -0.97 3.01 0.40; Ga 62: 4.02 0.88 2.97; Ga 69: -2.03 0.55 2.62; O 151: 3.14 -3.02 4.44; O 144: 2.50 2.03 2.93; O 138: -3.21 0.82 1.11; O 108: 0.90 -1.28 5.38; O 88: -0.86 0.07 4.17; O 155: 1.27 2.58 -2.50; O 145: 4.43 -1.92 -0.84; Ga 61: 0.10 -1.42 -3.59; In 9: 5.31 -0.41 0.31; O 73: 4.13 0.23 4.75; O 153: 4.56 1.46 0.98", "nuclei": [{"nucleus": "²H of atom 179", "is": "an H on metal", "neighbours_(and_how_many_O_each_metal_has)": "Ga at 1.64 Å (3 O), Ga at 2.03 Å (4 O); nearest O at 2.50 and 2.62 Å", "C_Q_MHz": {"r²SCAN": 0.069, "LAK": 0.071, "HSE06": 0.071}, "η": {"r²SCAN": 0.13, "LAK": 0.14, "HSE06": 0.13}}, {"nucleus": "²H of atom 180", "is": "a hydroxyl's H", "neighbours_(and_how_many_O_each_metal_has)": "nearest O at 0.997 and 1.67 Å; its O has Ga at 1.90 Å (4 O), Ga at 1.93 Å (5 O)", "C_Q_MHz": {"r²SCAN": 0.198, "LAK": 0.196, "HSE06": 0.199}, "η": {"r²SCAN": 0.09, "LAK": 0.1, "HSE06": 0.1}}, {"nucleus": "¹⁷O of atom 104", "is": "a hydroxyl's O", "neighbours_(and_how_many_O_each_metal_has)": "Ga at 1.90 Å (4 O), Ga at 1.93 Å (5 O); H at 0.997 Å", "from_the_defect_Å": 1.0, "in_the_perfect_film": "Ga at 1.85 Å (5 O), Ga at 1.86 Å (5 O), In at 2.42 Å (6 O)", "moved_from_there_Å": 0.84, "in_the_perfect_film_in_r²SCAN": {"C_Q_MHz": -3.43, "η": 0.95}, "C_Q_MHz": {"r²SCAN": 6.93, "LAK": 6.79, "HSE06": 7.05}, "η": {"r²SCAN": 0.48, "LAK": 0.55, "HSE06": 0.47}}, {"nucleus": "⁷¹Ga of atom 45", "is": "the nearest metal to an H on metal", "neighbours": "O at 1.86, 1.87 and 1.89 Å; H at 1.64 Å; nearest metal Ga at 3.22 Å", "from_the_defect_Å": 1.64, "in_the_perfect_film": "O at 1.86, 1.86, 1.88 and 1.91 Å; nearest metal In at 3.24 Å", "moved_from_there_Å": 0.18, "in_the_perfect_film_in_r²SCAN": {"C_Q_MHz": 12.3, "η": 0.06}, "C_Q_MHz": {"r²SCAN": -6.7, "LAK": -6.8, "HSE06": -7.2}, "η": {"r²SCAN": 0.86, "LAK": 0.85, "HSE06": 0.88}}], "other_atoms_within_4_Å": {"columns": "the atom (and its neighbours), its distance from the defect in Å, C_Q in MHz in the perfect film in r²SCAN, the same here in r²SCAN, LAK and HSE06, and η here in r²SCAN", "rows": ["O 166 (In2Ga) 1.67 4.91 4.11 3.78 4.34 0.65", "Ga 60 (4 O and 1 H, was 5 O) 2.03 12.2 18.6 18.9 19.3 0.40", "Ga 23 (4 O, was 5 O) 2.34 -21.8 20.3 20.3 21.1 0.94", "Ga 54 (5 O) 2.39 -26.8 -29.5 -30.0 -30.7 0.59", "O 161 (InGa2, was In2Ga2) 2.40 -3.20 -3.20 -3.03 -3.36 0.96", "Ga 18 (4 O) 2.43 23.0 -20.4 -20.4 -21.4 0.78", "O 177 (InGa2, was In2Ga2) 2.44 -1.52 3.32 3.08 3.51 0.54", "O 78 (InGa2) 2.46 3.76 5.12 4.78 5.31 0.28", "In 6 (5 O, was 6 O) 2.55 162 -150 -147 -159 0.73", "O 90 (InGa2) 2.55 5.18 5.32 4.96 5.54 0.21", "O 133 (InGa2) 2.62 5.15 5.80 5.42 6.00 0.21", "O 118 (Ga3) 2.62 6.73 6.18 5.88 6.36 0.41", "O 175 (Ga3) 2.65 5.77 5.59 5.25 5.76 0.54", "O 149 (InGa2) 2.76 6.30 6.13 5.76 6.33 0.61", "O 101 (Ga4) 2.85 -4.06 -4.28 -4.11 -4.40 0.51", "O 171 (InGa2) 2.96 5.99 5.25 5.01 5.39 0.19", "Ga 63 (5 O) 3.05 -16.4 16.7 16.7 17.2 0.96", "In 5 (5 O, was 6 O) 3.16 286 314 312 330 0.21", "In 7 (4 O, was 5 O) 3.18 -129 156 154 165 0.33", "Ga 62 (5 O) 3.23 13.7 -7.6 -7.8 -7.9 0.67", "Ga 69 (6 O) 3.36 11.7 14.5 14.7 14.9 0.67", "O 151 (Ga3) 3.37 6.05 5.92 5.61 6.08 0.61", "O 144 (InGa2, was In2Ga2) 3.48 3.99 5.19 4.92 5.41 0.47", "O 138 (Ga3) 3.50 4.36 4.07 3.83 4.25 0.31", "O 108 (In2Ga2) 3.58 -3.22 -2.61 -2.39 -2.79 0.23", "O 88 (In2Ga2) 3.72 1.29 2.21 2.07 2.31 0.44", "O 155 (Ga3) 3.81 5.55 5.26 4.86 5.50 0.22", "O 145 (In2Ga) 3.86 5.76 5.63 5.23 5.85 0.45", "Ga 61 (4 O) 3.86 26.3 28.5 28.6 29.6 0.17", "In 9 (5 O) 3.94 322 324 320 342 0.36", "O 73 (InGa2) 3.95 4.09 4.17 3.92 4.30 0.51", "O 153 (In2Ga2) 3.96 3.26 -2.02 1.84 -2.18 0.93"]}, "run_times": ["r²SCAN ground state, with core levels and field gradients, in VASP, 2 runs (180 to 181 atoms): 590 to 782 s each on 16 vCPUs (AMD EPYC, Intel Xeon).", "LAK ground state, with core levels and field gradients, in VASP (181 atoms): 1,038 s on 16 vCPUs (AMD EPYC).", "HSE06 ground state, with core levels and field gradients, in VASP (181 atoms): 8,045 s on 16 vCPUs (AMD EPYC)."]}